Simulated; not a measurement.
{"material": "amorphous La₀.₆Ga₀.₄O₁.₅ on monolayer WS₂", "family": "amorphous insulators on monolayer channels", "design": {"channel": "WS2", "host": "La", "guest": "Ga", "share": 0.4, "nitrogen": 0}, "what": "one periodic stack of amorphous La₀.₆Ga₀.₄O₁.₅ and monolayer WS₂, with two interfaces", "formula": "Ga18La26W12H8O70S24", "method": "A stack is periodic, with one perfect trigonal prismatic sheet of 12 formula units between the two faces of a film of the insulator. The film was melted and quenched alone by the learned potential PET-MAD, with every mass set to 25 u, and four hydrogens on each face, which extra anions balance (two H₂O in an oxide). Restraints kept it within 21 Å, the anions apart, and each hydrogen on an anion near its face. That potential, with D3's dispersion, laid the sheet on the film and set the stack's height. Then r²SCAN+rVV10 relaxed its atoms for up to about eight steps at Γ, and r²SCAN at one other k-point lined up the sheet and the film's middle by the potentials at their atoms. The insulator's edges are medians over 6 cells of the glass alone, which PET-MAD quenched and r²SCAN relaxed. They are from PBE0 with 1/ε∞ of exact exchange, in one snapshot of PET-MAD's zero-point and 300 K vibrations. The sheet is cut from the 2H crystal, as r²SCAN+rVV10 relaxes that. Its edges are the free sheet's in HSE06, each moved as spin–orbit coupling moves r²SCAN's. The code is our DFT code, but for the crystal, the spin–orbit shifts and the glass's ε∞, which are VASP's.", "check_against_measurements": {"summary": "This method failed its check, against 20 barriers for holes by photoemission on MoS₂ and WS₂ of one or more layers. A change of insulator was 1.31 eV off (root mean square), where 0.5 was allowed and predicting no change gives 1.28. The values were 1.0 eV off, and the worst, one each of TiO₂ and ZnO, 2.5 eV. Three changes of channel on silica were 0.95 eV off, against 0.57. Six conduction edges by internal photoemission were from 0.4 eV too low to 1.4 eV too high. These figures are from before hydrogen was tethered to the anions in the melt. The channel's gap, which the barrier for electrons subtracts, is unchecked, as are the density, the permittivity and the bonds.", "properties": {}}, "caveats": ["The barriers rest on the dipoles of the film's faces, which the potential and the assumed amount of hydrogen set, and the standard errors leave that out. The potential feels no long-range field, and nothing keeps a film unpolarised. So a stack's barriers are for the film's middle, between faces whose own can differ by 2 eV. An insulator that is grown on a sheet may meet it quite differently, and its screening of the sheet's gap isn't included.", "A stack has a gap if r²SCAN gives it over 0.3 eV at its one k-point. The others are averaged in, and the mean is unsound if they are the majority.", "By our own rule, a cell is partly crystallised if its cations' strongest Bragg peak is over half a perfect crystal's. Glassy ones have 0.15 to 0.4 of it, and some lie between.", "The hybrid's gaps of these glasses can miss those of real films by about 2 eV either way. Silica's is 9.9 eV against a measured 8.9 (Afanas'ev and Stesmans, 2000).", "The quick quench leaves defects in some films, such as molecules of water, or silicon with under four anions."], "this_stack": {"electron_barrier_ev": 2.517, "hole_barrier_ev": 0.753, "r2scan_gap_at_one_k_point_ev": 1.656}, "mean_of_all_stacks": {"electron_barrier_ev": 2.59, "hole_barrier_ev": 0.679, "percent_with_a_gap": 100.0}, "partly_crystallised": false, "strongest_bragg_peak_of_the_cations": 0.219, "closest_pair_across_without_hydrogen": {"atoms": "S–O", "angstrom": 2.82}, "hydrogens_on_no_anion": 0, "oxygens_with_two_or_more_hydrogens": 1, "quench_ps": 15.0, "structure_from_learned_potential": {"lattice_angstrom": [[10.97, 0.0, 0.0], [-5.485, 9.5, 0.0], [0.0, 0.0, 26.013]], "sites_fractional": [["W", 0.1685, 0.6911, 0.046], ["S", 0.8355, 0.3592, 0.988], ["S", 0.8354, 0.3563, 0.1066], ["W", 0.336, 0.0245, 0.0465], ["S", 0.0003, 0.6907, 0.9868], ["S", 0.0038, 0.6917, 0.1073], ["W", 0.1671, 0.1902, 0.0454], ["S", 0.8375, 0.8588, 0.9873], ["S", 0.8354, 0.8586, 0.1068], ["W", 0.3352, 0.5264, 0.0449], ["S", 0.0011, 0.1917, 0.9852], ["S", 0.003, 0.1917, 0.1058], ["W", 0.5023, 0.858, 0.0459], ["S", 0.1676, 0.5248, 0.9852], ["S", 0.1701, 0.5251, 0.1055], ["W", 0.5018, 0.3555, 0.0473], ["S", 0.1689, 0.0233, 0.9862], ["S", 0.1699, 0.0267, 0.1068], ["W", 0.6692, 0.691, 0.0472], ["S", 0.3377, 0.3577, 0.9859], ["S", 0.3328, 0.3601, 0.1035], ["W", 0.8356, 0.0252, 0.0462], ["S", 0.5046, 0.692, 0.986], ["S", 0.5008, 0.6906, 0.1059], ["W", 0.668, 0.1898, 0.0469], ["S", 0.3352, 0.8584, 0.9858], ["S", 0.3357, 0.8574, 0.1062], ["W", 0.8368, 0.5252, 0.0482], ["S", 0.5029, 0.1909, 0.9865], ["S", 0.5017, 0.19, 0.1071], ["W", 0.0027, 0.8577, 0.0472], ["S", 0.6693, 0.5208, 0.9892], ["S", 0.6668, 0.5234, 0.1079], ["W", 0.0031, 0.358, 0.0461], ["S", 0.6692, 0.0252, 0.9861], ["S", 0.6686, 0.0236, 0.1064], ["O", 0.8088, 0.3874, 0.5289], ["O", 0.9045, 0.7375, 0.309], ["La", 0.6386, 0.2986, 0.8176], ["O", 0.0696, 0.7901, 0.8131], ["O", 0.6995, 0.5262, 0.3594], ["O", 0.7757, 0.2626, 0.8774], ["La", 0.1057, 0.8697, 0.4913], ["O", 0.7808, 0.0038, 0.8299], ["O", 0.9723, 0.8456, 0.4164], ["La", 0.0978, 0.2275, 0.4694], ["O", 0.4802, 0.1393, 0.2631], ["O", 0.5463, 0.9412, 0.7611], ["La", 0.265, 0.2011, 0.8161], ["O", 0.6734, 0.3774, 0.6979], ["O", 0.119, 0.2666, 0.7597], ["La", 0.7749, 0.4826, 0.6098], ["O", 0.7511, 0.1407, 0.2785], ["O", 0.8154, 0.1395, 0.4591], ["O", 0.9099, 0.916, 0.5246], ["O", 0.2289, 0.117, 0.4868], ["La", 0.9689, 0.2442, 0.8379], ["La", 0.0764, 0.5339, 0.5355], ["O", 0.0614, 0.6551, 0.3544], ["O", 0.3439, 0.2681, 0.3097], ["Ga", 0.0478, 0.5421, 0.41], ["O", 0.1529, 0.6537, 0.6307], ["La", 0.0718, 0.8712, 0.7211], ["O", 0.3143, 0.3441, 0.4153], ["O", 0.5407, 0.8203, 0.4774], ["Ga", 0.5981, 0.8723, 0.8169], ["Ga", 0.4488, 0.7934, 0.5399], ["O", 0.0062, 0.3763, 0.2082], ["Ga", 0.8825, 0.3231, 0.2613], ["O", 0.8065, 0.2467, 0.7666], ["La", 0.5628, 0.4064, 0.27], ["La", 0.7819, 0.8293, 0.604], ["O", 0.4244, 0.1177, 0.8401], ["Ga", 0.8028, 0.2154, 0.5211], ["La", 0.2223, 0.3889, 0.3375], ["Ga", 0.7325, 0.7019, 0.3324], ["La", 0.7377, 0.478, 0.4522], ["O", 0.1924, 0.9578, 0.6389], ["O", 0.5781, 0.6299, 0.2876], ["O", 0.6586, 0.7967, 0.6911], ["Ga", 0.0854, 0.7772, 0.6169], ["O", 0.3727, 0.3925, 0.525], ["Ga", 0.5609, 0.048, 0.2962], ["O", 0.0378, 0.1699, 0.3875], ["O", 0.9113, 0.7199, 0.6539], ["O", 0.8598, 0.4131, 0.3891], ["La", 0.6279, 0.5774, 0.7364], ["O", 0.2217, 0.378, 0.8721], ["La", 0.8038, 0.0216, 0.7285], ["O", 0.4624, 0.2133, 0.5779], ["O", 0.6585, 0.6298, 0.4655], ["O", 0.6153, 0.716, 0.8006], ["O", 0.9087, 0.9055, 0.7584], ["La", 0.4, 0.5043, 0.6008], ["O", 0.0545, 0.085, 0.8584], ["O", 0.1341, 0.4586, 0.4425], ["Ga", 0.053, 0.8242, 0.3578], ["O", 0.3132, 0.6042, 0.534], ["O", 0.893, 0.3403, 0.6482], ["O", 0.4082, 0.3936, 0.6923], ["O", 0.7849, 0.5465, 0.7985], ["La", 0.8383, 0.1813, 0.3669], ["O", 0.6956, 0.6756, 0.8934], ["O", 0.6352, 0.0726, 0.542], ["O", 0.5347, 0.7747, 0.5971], ["O", 0.4855, 0.4145, 0.8093], ["O", 0.5248, 0.2495, 0.4634], ["O", 0.3567, 0.8977, 0.544], ["La", 0.4634, 0.5759, 0.8659], ["O", 0.689, 0.8295, 0.3617], ["La", 0.4001, 0.1725, 0.6724], ["O", 0.9889, 0.6876, 0.5594], ["O", 0.6362, 0.5719, 0.6041], ["O", 0.9799, 0.2719, 0.5512], ["La", 0.2636, 0.0746, 0.2503], ["O", 0.3803, 0.6182, 0.3671], ["Ga", 0.4894, 0.0581, 0.5799], ["O", 0.2683, 0.5337, 0.2492], ["La", 0.8874, 0.8573, 0.8452], ["O", 0.2785, 0.0717, 0.746], ["O", 0.2474, 0.7888, 0.7297], ["O", 0.5119, 0.0438, 0.649], ["Ga", 0.2301, 0.3716, 0.7066], ["O", 0.0468, 0.5129, 0.8387], ["O", 0.1645, 0.3264, 0.639], ["Ga", 0.4024, 0.245, 0.5142], ["O", 0.8834, 0.0575, 0.6438], ["La", 0.7829, 0.8692, 0.4515], ["Ga", 0.9696, 0.5995, 0.8], ["O", 0.0072, 0.3564, 0.3148], ["La", 0.3354, 0.1507, 0.3909], ["O", 0.5736, 0.0944, 0.3669], ["O", 0.4394, 0.7838, 0.8567], ["O", 0.9842, 0.5378, 0.733], ["O", 0.2885, 0.9366, 0.4309], ["La", 0.5133, 0.0114, 0.4498], ["Ga", 0.8302, 0.3588, 0.7118], ["O", 0.2898, 0.5639, 0.7048], ["Ga", 0.1529, 0.6117, 0.6992], ["O", 0.0102, 0.6214, 0.4655], ["La", 0.4175, 0.5648, 0.4528], ["O", 0.3879, 0.2935, 0.2062], ["Ga", 0.8696, 0.5386, 0.3319], ["O", 0.1941, 0.9777, 0.3275], ["Ga", 0.5129, 0.7434, 0.3227], ["Ga", 0.9774, 0.2396, 0.6221], ["La", 0.3279, 0.8913, 0.8127], ["O", 0.8001, 0.4341, 0.2729], ["La", 0.4589, 0.8249, 0.6807], ["O", 0.4739, 0.8583, 0.2864], ["H", 0.177, 0.4926, 0.2311], ["H", 0.3081, 0.6349, 0.2493], ["H", 0.3521, 0.3405, 0.1849], ["H", 0.9692, 0.388, 0.1763], ["H", 0.7149, 0.6588, 0.9279], ["H", 0.2063, 0.3349, 0.9056], ["H", 0.7382, 0.2175, 0.9099], ["H", 0.0586, 0.542, 0.8742]]}, "structure_after_r2scan": {"lattice_angstrom": [[10.97, 0.0, 0.0], [-5.485, 9.5, 0.0], [0.0, 0.0, 26.013]], "sites_fractional": [["W", 0.1878, 0.7143, 0.0488], ["S", 0.8544, 0.3817, 0.9895], ["S", 0.8535, 0.3782, 0.1097], ["W", 0.3549, 0.0471, 0.0493], ["S", 0.0191, 0.7128, 0.9892], ["S", 0.0228, 0.7148, 0.1101], ["W", 0.1874, 0.2136, 0.0486], ["S", 0.854, 0.8795, 0.9893], ["S", 0.8547, 0.8813, 0.1101], ["W", 0.3545, 0.5477, 0.0484], ["S", 0.0205, 0.2138, 0.9882], ["S", 0.0217, 0.2136, 0.1092], ["W", 0.5211, 0.8802, 0.049], ["S", 0.1871, 0.5474, 0.9882], ["S", 0.1885, 0.548, 0.1087], ["W", 0.5203, 0.3781, 0.0507], ["S", 0.1876, 0.0461, 0.9888], ["S", 0.1881, 0.048, 0.1097], ["W", 0.6878, 0.7133, 0.0502], ["S", 0.357, 0.3806, 0.9888], ["S", 0.3526, 0.3815, 0.1087], ["W", 0.8548, 0.0471, 0.0491], ["S", 0.5231, 0.7141, 0.9888], ["S", 0.5199, 0.7133, 0.1097], ["W", 0.6873, 0.2129, 0.0492], ["S", 0.3547, 0.881, 0.9885], ["S", 0.3545, 0.8799, 0.1095], ["W", 0.8549, 0.5465, 0.0508], ["S", 0.5209, 0.2137, 0.989], ["S", 0.5215, 0.2119, 0.1103], ["W", 0.021, 0.8805, 0.0496], ["S", 0.6873, 0.5437, 0.992], ["S", 0.687, 0.546, 0.1113], ["W", 0.0211, 0.3801, 0.0491], ["S", 0.6876, 0.0468, 0.9886], ["S", 0.6877, 0.0463, 0.1095], ["O", 0.7891, 0.3751, 0.5295], ["O", 0.886, 0.6994, 0.3105], ["La", 0.6387, 0.3035, 0.8101], ["O", 0.0734, 0.7927, 0.8169], ["O", 0.6864, 0.4894, 0.359], ["O", 0.766, 0.2635, 0.8768], ["La", 0.0896, 0.8578, 0.4919], ["O", 0.7805, 0.0085, 0.8323], ["O", 0.9522, 0.8138, 0.4164], ["La", 0.0809, 0.2173, 0.4809], ["O", 0.496, 0.126, 0.2653], ["O", 0.5517, 0.9496, 0.7603], ["La", 0.2657, 0.2085, 0.8098], ["O", 0.6811, 0.386, 0.7013], ["O", 0.1119, 0.2738, 0.7586], ["La", 0.7406, 0.4605, 0.6093], ["O", 0.7744, 0.1283, 0.2752], ["O", 0.8105, 0.1339, 0.4604], ["O", 0.9021, 0.9174, 0.5227], ["O", 0.2164, 0.1079, 0.4898], ["La", 0.9679, 0.2509, 0.837], ["La", 0.0588, 0.5278, 0.5401], ["O", 0.0593, 0.6363, 0.3566], ["O", 0.337, 0.2444, 0.307], ["Ga", 0.0416, 0.527, 0.4143], ["O", 0.1326, 0.6592, 0.6292], ["La", 0.059, 0.8504, 0.7231], ["O", 0.3045, 0.3526, 0.408], ["O", 0.5266, 0.8192, 0.4749], ["Ga", 0.599, 0.8769, 0.8163], ["Ga", 0.4392, 0.7992, 0.5378], ["O", 0.016, 0.3854, 0.206], ["Ga", 0.9018, 0.3123, 0.2628], ["O", 0.8156, 0.2518, 0.7646], ["La", 0.568, 0.3739, 0.2742], ["La", 0.7696, 0.8255, 0.6034], ["O", 0.426, 0.1263, 0.8359], ["Ga", 0.7854, 0.2053, 0.5208], ["La", 0.2661, 0.4192, 0.3264], ["Ga", 0.715, 0.6658, 0.3353], ["La", 0.7252, 0.4688, 0.4515], ["O", 0.1452, 0.9466, 0.6366], ["O", 0.5466, 0.5876, 0.2953], ["O", 0.6548, 0.7976, 0.6899], ["Ga", 0.0427, 0.7625, 0.6174], ["O", 0.3484, 0.3835, 0.524], ["Ga", 0.5841, 0.0329, 0.292], ["O", 0.0254, 0.1155, 0.4016], ["O", 0.879, 0.701, 0.6599], ["O", 0.8591, 0.3932, 0.3903], ["La", 0.6352, 0.5853, 0.731], ["O", 0.2287, 0.3851, 0.8718], ["La", 0.8063, 0.0245, 0.7292], ["O", 0.4593, 0.2217, 0.5749], ["O", 0.6408, 0.6184, 0.4623], ["O", 0.6207, 0.7238, 0.7995], ["O", 0.9118, 0.9081, 0.7596], ["La", 0.3863, 0.5074, 0.5999], ["O", 0.0596, 0.0962, 0.8588], ["O", 0.1206, 0.4436, 0.4512], ["Ga", 0.0381, 0.797, 0.3584], ["O", 0.2997, 0.608, 0.5363], ["O", 0.904, 0.354, 0.6485], ["O", 0.401, 0.3896, 0.6959], ["O", 0.7887, 0.5557, 0.801], ["La", 0.8571, 0.168, 0.3688], ["O", 0.7023, 0.679, 0.8981], ["O", 0.6188, 0.0616, 0.542], ["O", 0.5255, 0.7785, 0.5954], ["O", 0.4882, 0.42, 0.8094], ["O", 0.5106, 0.2427, 0.4604], ["O", 0.3402, 0.8987, 0.5393], ["La", 0.4716, 0.58, 0.8633], ["O", 0.6934, 0.8123, 0.3586], ["La", 0.3473, 0.1578, 0.6635], ["O", 0.9468, 0.6724, 0.5603], ["O", 0.6155, 0.5667, 0.6083], ["O", 0.963, 0.2669, 0.5536], ["La", 0.2717, 0.0554, 0.2513], ["O", 0.3763, 0.6342, 0.3677], ["Ga", 0.4728, 0.0581, 0.5759], ["O", 0.2849, 0.5059, 0.2281], ["La", 0.89, 0.8654, 0.8456], ["O", 0.262, 0.0621, 0.7427], ["O", 0.2512, 0.7869, 0.7293], ["O", 0.4735, 0.0387, 0.6459], ["Ga", 0.2252, 0.3735, 0.7052], ["O", 0.0405, 0.5116, 0.8441], ["O", 0.1583, 0.3031, 0.6389], ["Ga", 0.3931, 0.2456, 0.5108], ["O", 0.8637, 0.0555, 0.6431], ["La", 0.7711, 0.8631, 0.4496], ["Ga", 0.971, 0.6023, 0.8039], ["O", 0.0303, 0.3398, 0.3142], ["La", 0.2556, 0.124, 0.3912], ["O", 0.6001, 0.0515, 0.3637], ["O", 0.44, 0.7873, 0.8559], ["O", 0.9911, 0.5468, 0.7362], ["O", 0.2665, 0.9281, 0.4253], ["La", 0.4947, 0.0081, 0.4428], ["Ga", 0.8403, 0.3712, 0.712], ["O", 0.2841, 0.5632, 0.6923], ["Ga", 0.1497, 0.6149, 0.6957], ["O", 0.0034, 0.6118, 0.468], ["La", 0.3976, 0.5606, 0.4535], ["O", 0.3957, 0.2794, 0.2037], ["Ga", 0.8676, 0.5153, 0.3336], ["O", 0.1597, 0.9513, 0.3222], ["Ga", 0.5193, 0.7421, 0.3232], ["Ga", 0.9711, 0.2373, 0.6233], ["La", 0.3313, 0.8991, 0.8101], ["O", 0.8098, 0.4136, 0.2735], ["La", 0.4606, 0.8354, 0.6787], ["O", 0.4942, 0.8463, 0.2758], ["H", 0.1854, 0.4721, 0.2173], ["H", 0.3329, 0.6077, 0.228], ["H", 0.3523, 0.3375, 0.2031], ["H", 0.9944, 0.4508, 0.1894], ["H", 0.732, 0.6126, 0.9077], ["H", 0.2041, 0.3171, 0.8993], ["H", 0.7043, 0.1804, 0.8964], ["H", 0.0763, 0.5566, 0.8769]]}, "definitions": "The barrier for holes is the channel's valence edge less the insulator's, and that for electrons is the insulator's conduction edge less the channel's. By our own rule, the glass's valence edge passes over one filled level for every 20 anions, which in oxides usually puts it 0.2 to 0.7 eV under the highest, and with nitrogen can put it further. Its conduction edge passes over up to as many empty levels that are spread over fewer than ten atoms.", "run_times": ["r²SCAN and HSE06 on the channel in our DFT code, 2 runs (3 to 12 atoms): 22 to 28 s each on 16 vCPUs (AMD EPYC, Intel Xeon).", "melt, quench and vibrations of the glass with PET-MAD, 6 runs (100 atoms): 925 to 2,149 s each on 4 vCPUs (AMD EPYC, Intel Xeon).", "r²SCAN relaxation of the glass in our DFT code, 6 runs (100 atoms): 144 to 600 s each on 16 vCPUs (AMD EPYC).", "levels of the glass in our DFT code, once with HSE06 and twice with dielectric-dependent PBE0, 6 runs (100 atoms): 343 to 1,923 s each on 16 vCPUs (AMD EPYC, Intel Xeon).", "melt and quench of the film with PET-MAD, 16 runs (122 atoms): 1,922 to 2,741 s each on 4 vCPUs (AMD EPYC).", "relaxation of the sheet on the film with PET-MAD and D3, 16 runs (158 atoms): 393 to 560 s each on 4 vCPUs (AMD EPYC).", "r²SCAN+rVV10 relaxation of the stack in our DFT code, 16 runs (158 atoms): 78 to 249 s each on 16 vCPUs (AMD EPYC, Intel Xeon)."]}